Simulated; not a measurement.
{"formula": "MoNi2Pd5", "space_group": "Pbam", "property": "electric field gradients and quadrupole couplings", "method": {"name": "r²SCAN", "program": "our DFT code", "known_error": "In our tests on 74 crystals, 83 quadrupole couplings of various elements lay typically 10% from the measured ones, and within 25% four times in five, though small ones can be far off."}, "notes": ["The gradients are for atoms at rest. Vzz is the tensor's principal value of largest size. A coupling is the size of eQVzz/h, for the isotope's tabulated quadrupole moment Q (Stone, IAEA, INDC(NDS)-0833, 2021). A site's number counts its element's sites in the structure's order.", "The gradient at Ni is less sure than the known error says. In our repeats of gradients over 0.3 × 10²¹ V/m² that passed our other checks, our DFT code's and VASP's sizes differed by over a quarter at 17 of 48 sites of Ni and 12 of 44 of Ir, against 4% of all others."], "caution": "Some of these results are doubtful; see the notes after them.", "values": {"sites": {"Mo": {"Vzz_1e21_V_per_m2": 3.63, "asymmetry": 0.08, "Vzz_axis": "along a (towards a neighbouring Pd)", "isotope": "95Mo", "quadrupole_coupling_size_MHz": 1.93, "highest_NQR_line_MHz": 0.578}, "Ni": {"Vzz_1e21_V_per_m2": -3.76, "asymmetry": 0.18, "isotope": "61Ni", "quadrupole_coupling_size_MHz": 14.7, "highest_NQR_line_MHz": 7.4}, "Pd1": {"Vzz_1e21_V_per_m2": 7.65, "asymmetry": 0.14, "isotope": "105Pd", "quadrupole_coupling_size_MHz": 122, "highest_NQR_line_MHz": 36.5}, "Pd2": {"Vzz_1e21_V_per_m2": 5.77, "asymmetry": 0.05, "isotope": "105Pd", "quadrupole_coupling_size_MHz": 92.0, "highest_NQR_line_MHz": 27.6}, "Pd3": {"Vzz_1e21_V_per_m2": -4.45, "asymmetry": 0.32, "isotope": "105Pd", "quadrupole_coupling_size_MHz": 71.1, "highest_NQR_line_MHz": 20.9}}}, "structure": {"cell": {"a": 5.419, "b": 10.813, "c": 3.785}, "sites": [["Mo", "2a", 0, 0, 0], ["Ni", "4h", 0.2419, 0.1184, 0.5], ["Pd", "2c", 0, 0.5, 0], ["Pd", "4g", 0.0071, 0.2446, 0], ["Pd", "4h", 0.2464, 0.878, 0.5]], "relaxed_in": "r²SCAN", "starting_structure": "a calculated one from the Alexandria database"}, "ground_state": {"method": "r²SCAN", "program": "our DFT code", "energy_above_hull_meV_per_atom": 72, "magnetic_order": "none"}, "notes_on_the_results": {"notes": ["Among the atoms of Mo, Vzz lies along 2 different directions.", "By Löwdin's projections, Mo's d orbitals hold 5.11 electrons, and dxy + dx²−y² − (dxz + dyz)/2 − dz² is +0.05, with z along the axis of Vzz. These counts move charge from anions to cations, so they compare only between sites with like neighbours, and to about 0.03 electron. A positive imbalance makes Vzz more positive, but uneven p orbitals, which aren't counted, often outweigh it.", "The gradient at Pd1, Pd2 and Pd3 is what is left of large parts that cancel. In our repeats of gradients over 0.3 × 10²¹ V/m² that passed our other checks, our DFT code's and VASP's sizes differed by over a quarter at 3 of 36 sites of Pd and 12 of 55 of Pt.", "At Ni, Pd1, Pd2 and Pd3, a coarser mesh of k-points may change the gradient by up to a quarter, or by 0.04 × 10²¹ V/m² where it is small."]}, "run_times": {"this_property": ["Our DFT code, r²SCAN single point with electric field gradients, 2 runs (16 atoms): 13 s (420 k-points) and 67 s (840 k-points) on 16 vCPUs.", "Our DFT code, r²SCAN single point (16 atoms, 420 k-points): 44 s on 16 vCPUs (Intel Xeon).", "Together these used 33 vCPU-minutes."]}}